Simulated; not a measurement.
{"step": "cyclo[CH(SiH3)CHCHCHCH]* → cyclo[CH(SiH2)CHCHCHCH]* + H*", "face": "CoSi₂(111)", "about": "Part of a network of reactions for the thermal atomic layer deposition of CoSi2 on itself. The slab was cut from the crystal at rev-vdW-DF2's lattice (a = 5.349 Å), and is 10.7 Å thick, with its lowest 50% of atoms held and Si outermost. In rev-vdW-DF2 it had the lowest surface energy of 18 endings of 9 low-index faces that aren't polar, each in its smallest cell, at chemical potentials midway between those of the film's equilibria with its two neighbouring solids. In rev-vdW-DF2's tests of this slab with Cl, CO and an adatom, a finer k-mesh than the energies' moved an energy of adsorption by up to 0.02 eV (1.6%), a wider cell (where the site was the same) by 0.01 eV (1.2%), and more held layers by 0.09 eV (7.5%), where the percentages are of those energies' mean size.", "method": "Plane-wave PAW DFT in our DFT code. rev-vdW-DF2 made the structures and vibrations, from starts that learned potentials proposed, and r²SCAN+rVV10, optB88-vdW and RPBE are single points on those structures. optB88-vdW is close kin to rev-vdW-DF2, so their agreement shows little, and RPBE has no dispersion, so it binds large fragments too weakly. A star marks what is adsorbed. Each fragment is alone in its cell on a clean face, where a film that grows is crowded and rough. Energies are electronic, with no zero-point energy unless they say so. The slab is Co36Si72, with its lowest 54 atoms held, in a cell of 1.12 nm² by 27.5 Å, with a dipole correction. Its k-mesh is 2×2 shifted for structures and 3×3 shifted for energies, which are extrapolated from a Gaussian smearing of 0.2 eV. Each energy had a search for lower electronic states. rev-vdW-DF2's also tested for a magnet, and the other methods have spin only where it found one. Wavenumbers are with the slab held still, so by the reduced mass the stretch of a bond to one of its atoms is too low, by up to about half where that atom is much the lighter. Reactants and products are each at their lowest found, and apart, from runs that aren't among those timed here. For a metal complex that any cycle doses, a whole silane, H2, O2, O3 and N2O, that is only among the forms in which it lands from the gas. Free molecules and solids were relaxed in rev-vdW-DF2 too, in cells and meshes of their own, and each method has one cutoff for them and the slab. Atoms count as bonded within 1.22 times the sum of their covalent radii plus 0.1 Å, and hollows of different stacking aren't told apart.", "search": "The learned potential PET-MAD began 18 scans and 40 guesses with the bonds half made, and refined the lowest, which it also tried at 24 other places. Another learned potential climbed from 32 copies of the lowest tops. DFT tried 3 of the lowest paths, and a lower one may exist. Moves between sites and conformers are taken to be faster than the step. One calculator jumped between all these structures, which is the likely cause of any warning on its trajectory's energy.", "known_errors": ["Against 15 barriers of small molecules on Ru, Rh, Ir and NiAl, derived from measurements (three are those of functionals that match molecular beams, one of them RPBE), the mean absolute error was 0.41 eV (46% of the mean size) in rev-vdW-DF2, 0.50 (55%) in r²SCAN+rVV10, 0.35 (39%) in optB88-vdW and 0.16 (18%) in RPBE. On average rev-vdW-DF2 put the 7 from the gas 0.56 eV (77%) too low, the 5 splittings on the surface 0.29 eV (31%) too low and the 3 recombinations 0.28 eV (22%) too high. In rev-vdW-DF2, 29 differences between them of over 0.2 eV (0.87 on average) were 58% off, and 86% had the right sign. So rev-vdW-DF2 missed our pass mark (0.2 eV and 25%, with differences under 50% off and 85% right in sign). RPBE met it. Trends between faces are barely tested. No measured case had a halogen, a precursor or a large ligand, or was on Mo or a silicide.", "A random 162 steps were searched again on PET-MAD alone, about three times as hard and from another seed. In rev-vdW-DF2 its top was over 0.1 eV lower (about 14% of a typical barrier) in 24, and that much higher in 11. Only 10 of the lower ones were converged saddles that lead to the products, and those were at most 0.5 eV lower.", "As a test of the program alone, VASP made r²SCAN+rVV10 single points on the same structures for 1099 steps of smaller fragments without spin. Its barriers differed from our DFT code's by a mean 0.004 eV (0.6% of their mean size), and by at most 0.03."], "outcome": "The top is a saddle that was converged on DFT's forces, with a negative curvature along its mode. DFT relaxations from its two sides gave the structures before and after it. Those could stop at 0.05 eV/Å, so either may be a shelf and no true minimum. It's the highest point of a path of several stages, not all of which DFT followed. ", "top_above_the_reactants_eV": {"rev-vdW-DF2": 0.73, "r²SCAN+rVV10": 0.67, "optB88-vdW": 0.81, "RPBE": 0.75, "range": "0.14 eV, 19% of their mean size (0.14 eV without RPBE)"}, "top_above_the_free_molecule_eV": {"rev-vdW-DF2": -0.06, "r²SCAN+rVV10": -0.29, "optB88-vdW": 0.0, "RPBE": 1.17, "range": "1.46 eV, 384% of their mean size (0.29 eV without RPBE)", "signs": "differ, but only by RPBE's"}, "reaction_energy_eV": {"rev-vdW-DF2": -0.79, "r²SCAN+rVV10": -1.16, "optB88-vdW": -0.52, "RPBE": -0.67, "range": "0.64 eV, 82% of their mean size (0.64 eV without RPBE)", "signs": "agree"}, "rates": {"about": "By transition-state theory, at kT/h over the highest in free energy of the top and the two sides, with no tunnelling, diffusion or count of equivalent paths. Where two fragments meet, a constant is per site, and is to be multiplied by both coverages. The adsorbate's atoms vibrate harmonically on a rigid slab, with imaginary modes and those under 50 cm⁻¹ raised to that, which understates the entropy of what is loosely bound.", "°C": [200, 300, 400], "forward": {"rev-vdW-DF2_zero_point_change_to_the_top_eV": -0.07, "rev-vdW-DF2_prefactor_over_the_top_at_300_°C_per_s": "7.5e+12", "log10_rate_constant_per_s": {"rev-vdW-DF2": [5.8, 7.0, 7.9], "r²SCAN+rVV10": [6.4, 7.6, 8.4], "optB88-vdW": [5.0, 6.4, 7.4], "RPBE": [5.6, 6.9, 7.8], "range": [1.4, 1.2, 1.0], "range_without_RPBE": [1.4, 1.2, 1.0]}}, "backward": {"rev-vdW-DF2_zero_point_change_to_the_top_eV": -0.01, "rev-vdW-DF2_prefactor_over_the_top_at_300_°C_per_s": "2.7e+13", "log10_rate_constant_per_s": {"rev-vdW-DF2": [-2.7, 0.2, 2.2], "r²SCAN+rVV10": [-5.9, -2.5, -0.1], "optB88-vdW": [-0.7, 1.8, 3.6], "RPBE": [-1.6, 1.1, 3.0], "range": [5.2, 4.3, 3.7], "range_without_RPBE": [5.2, 4.3, 3.7]}}, "from_the_gas": {"about": "Of an ideal gas that is trapped at every collision, and then either leaves or takes this step, on 15 sites a nm².", "collisions_per_site_and_s_at_10_Pa": [8200.0, 7500.0, 6900.0], "log10_chance_per_collision": {"rev-vdW-DF2": [-4.6, -4.7, -4.7], "r²SCAN+rVV10": [-2.1, -2.6, -2.9], "optB88-vdW": [-5.2, -5.2, -5.1], "RPBE": [-17.7, -15.5, -13.9], "range": [15.6, 12.9, 11.0], "range_without_RPBE": [3.1, 2.6, 2.2]}}}, "in_rev-vdW-DF2": {"apart": {"cyclo[CH(SiH3)CHCHCHCH]*": "C to 1 Si (×2)", "H*": "H to 1 Co and 1 Si", "cyclo[CH(SiH2)CHCHCHCH]*": "Si to 1 Co and 2 Si; C to 1 Co and 1 Si (×2)"}, "along_the_path": {"before": {"eV_against_the_top_on_the_structures_mesh": -0.16, "parting_Si1–H3_Å": 1.49, "bonded": "C to 1 Si; C to 1 Co and 1 Si"}, "top": {"eV_against_the_top_on_the_structures_mesh": 0.0, "parting_Si1–H3_Å": 1.52, "bonded": "C to 1 Si; C to 1 Co"}, "after": {"eV_against_the_top_on_the_structures_mesh": -0.83, "parting_Si1–H3_Å": 1.98, "bonded": "Si to 1 Co and 2 Si; H to 1 Co and 1 Si; C to 1 Si (×2)"}}, "at_the_top": {"bonds_to_the_slab_Å": {"C7–Si(s)": [1.94], "C9–Co(s)": [2.15]}, "own_bonds_Å": {"Si1–H2": 1.5, "Si1–H3": 1.52, "Si1–H4": 1.49, "Si1–C5": 1.89, "C5–C7": 1.55, "C7–C9": 1.55, "C9–C11": 1.49, "C5–C13": 1.51, "C11–C13": 1.35}, "bader_charge_e": -0.74, "bader_charges_e": {"Si1": 2.6, "C5": -0.64, "C7": -0.57, "C9": -0.19, "C11": -0.07, "C13": -0.05}, "work_function_eV": {"clean": 5.15, "with_it": 4.34}, "d_band_centre_of_the_bonded_atoms_when_clean_eV": -1.26, "largest_move_of_a_slab_atom_Å": 0.19, "wavenumbers_cm-1": "127i 50 62 86 136 149 201 263 323 440 495 549 602 665 729 743 781 828 837 849 896 903 935 994 1010 1018 1059 1100 1106 1140 1194 1211 1316 1539 1858 2139 2154 2788 2810 2992 3066 3097", "structure_Å": "Si1 0.00 0.00 2.93; H2 0.59 -0.90 3.97; H3 0.31 -0.55 1.55; H4 -1.49 0.05 3.09; C5 0.73 1.74 3.04; H6 0.31 2.11 4.00; C7 0.34 2.72 1.91; H8 -0.53 3.34 2.19; C9 1.61 3.56 1.60; H10 1.47 4.61 1.94; C11 2.69 2.89 2.37; H12 3.71 3.26 2.38; C13 2.23 1.86 3.11; H14 2.85 1.22 3.74; Si(s) 0.05 2.23 0.06; Co(s) 2.03 3.37 -0.50"}}, "notes": ["cyclo[CH(SiH3)CHCHCHCH]* is taken as it lands from the gas, with no full bond from its Si to the slab. A form with one may be much lower, and may be the one in which it lands on another face.", "In RPBE the reactant lies above the free molecule at this structure, so that method's rates here mean little."], "run_times": ["a search for a fragment's poses with the learned potential PET-MAD (122 atoms): 1,880 s on 16 vCPUs (AMD EPYC).", "a search for a step's saddles with the learned potential PET-MAD (122 atoms): 2,415 s on 16 vCPUs (AMD EPYC).", "rev-vdW-DF2 search for a saddle and its ends in our DFT code, with the learned potential PET-MAD choosing the steps, 2 runs (122 atoms): 609 to 1,552 s each on 16 vCPUs (AMD EPYC).", "rev-vdW-DF2 relaxation of a slab in our DFT code (108 atoms): 32 s on 16 vCPUs (AMD EPYC).", "rev-vdW-DF2 single point on a slab in our DFT code, with a search for lower electronic states, 3 runs (108 to 122 atoms): 19 to 413 s each on 16 vCPUs (AMD EPYC).", "r²SCAN+rVV10 single point on a slab in our DFT code, with a search for lower electronic states, 2 runs (108 to 122 atoms): 115 to 310 s each on 16 vCPUs (AMD EPYC, Intel Xeon).", "optB88-vdW single point on a slab in our DFT code, with a search for lower electronic states, 2 runs (108 to 122 atoms): 45 to 110 s each on 16 vCPUs (AMD EPYC).", "RPBE single point on a slab in our DFT code, with a search for lower electronic states, 2 runs (108 to 122 atoms): 34 to 64 s each on 16 vCPUs (AMD EPYC).", "searches for saddles and their ends with a learned potential, and not DFT (122 atoms): 29 s on one shared H100.", "rev-vdW-DF2 force constants of an adsorbate by finite differences in our DFT code, 3 runs (122 atoms): 600 to 698 s each on 16 vCPUs (AMD EPYC)."]}